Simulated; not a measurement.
{"formula": "BiS2", "space_group": "C2/m", "property": "point defect", "of": {"defect": "interstitial H"}, "method": {"name": "r²SCAN+rVV10 supercell at one k-point, searched from several starting structures in PBEsol, corrected for its size, and set against HSE06's band edges", "program": "VASP 6.6.1, with our DFT code for the band edges and the permittivity, and pydefect 0.10.1 for the correction", "known_error": "Hydrogen's levels were 0.07 eV from measured ones on average in eight semiconductors; formation energies were 0.5 eV off for Schottky and Frenkel pairs, nearly all in halides, and a like calculation of neutral oxygen vacancies was 0.8 eV off."}, "notes": ["Charges from +1 to −1 were calculated, in a supercell of 48 atoms whose images lie 10.0 Å apart. There, at one mean-value k-point, away from Γ, VASP relaxed 13 defect structures with PBEsol, and then, with r²SCAN+rVV10, the best at each charge that the defect held. A relaxation stops, often at its first step in the second functional, once it is predicted to gain under 4 meV more in the first or 8 meV in the second, and that gain is counted. One that runs out of steps may have up to 50 meV left. The size correction (after Kumagai and Oba) uses a static permittivity of 18 to 112 by axis.", "H₂ is taken as no richer than at 1000 K and 1 bar, and all else is at 0 K. Steam and hydrogen's other gaseous compounds are counted only as solids at 0 K, so in a crystal that hydrogen reduces easily the true formation energy is higher.", "Only its likeliest places were calculated, so a lower one may have been missed. Only the nearest neighbours are listed, so longer bonds may be left out.", "The remaining notes are on the crystal's structure and ground state.", "Without spin–orbit coupling, the gap in r²SCAN+rVV10 of a compound of Pb, Bi or Po can be far wider than the real one, as it is in PbTe and Bi₂Te₃.", "With spin–orbit coupling a gap in r²SCAN+rVV10 is usually too narrow, so it needn't be nearer the real one than the gap without."], "structure": {"cell": {"a": 15.835, "b": 4.021, "c": 11.403, "beta": 127.46}, "sites": [["Bi", "4i", 0.1053, 0, 0.3844], ["Bi", "4i", 0.203, 0, 0.1047], ["S", "4i", 0.1565, 0, 0.8409], ["S", "4i", 0.2866, 0, 0.6509], ["S", "4i", 0.4229, 0, 0.4653], ["S", "4i", 0.4642, 0, 0.052]], "relaxed_in": "r²SCAN+rVV10", "starting_structure": "a calculated one from the Materials Project"}, "values": {"host_band_gap_eV": 1.69, "stable_charges": [1, -1], "transition_levels": [{"charges": "+1/-1", "above_valence_band_eV": 1.24, "below_conduction_band_eV": 0.45}], "formation_energy_with_fermi_level_at_valence_band_top_eV": {"+1": 0.37, "-1": 2.85}, "formation_energy_with_fermi_level_in_mid_gap_eV": 1.22, "growth_for_these_energies": {"favours_the_defect": "most", "chemical_potentials_from_elements_at_0_K_eV": {"H": -0.71}, "in_equilibrium_with": ["H₂ gas at 1000 K and 1 bar"]}}, "ground_state": {"method": "r²SCAN+rVV10", "program": "our DFT code", "energy_above_hull_meV_per_atom": 11, "magnetic_order": "none"}, "notes_on_the_results": {"notes": ["Aligned by the mean electrostatic potential, HSE06's valence-band top lies 0.27 eV below r²SCAN+rVV10's, and its conduction-band bottom 0.13 eV above r²SCAN+rVV10's, whose gap is 1.30 eV with the supercell's settings. These values leave out spin–orbit coupling, which narrows the ground state's gap by 0.40 eV. Unless it is said below, a deep level stays put while those edges move, so its depth changes by that edge's shift.", "The level (+1/−1) takes more than one electron at once (negative U), and there the charge 0 lies 0.25 eV higher with its electron self-trapped (and its self-interaction taken out).", "At a charge of +1, it has 1 S at 1.40 Å. At a charge of −1, it has 2 Bi at 2.07 to 2.11 Å.", "The following capture's numbers are only for information, and aren't settled, since one of its two states is never stable. At a charge of 0 the defect can capture a hole from the valence-band top, which frees 1.49 eV. The atoms then move, by 4.8 amu^½ Å in mass-weighted distance, and give 1.08 eV to phonons, so the emission peaks at 0.42 eV. Of that relaxation, 0.10 eV is the correction for the cell's size, mostly for the ions' polarisation beyond it. The motion and its forces are only those within the cell. By the forces that set off that motion, the phonons' mean energy is 26 meV, and so the Huang–Rhys factor is 41. That makes the band 0.40 eV wide at half its height in the cold, and 0.58 eV at 300 K. The two states' parabolas cross 0.04 eV up, which is the classical barrier to capture without light. Any error in HSE06's gap passes into these energies. This capture is at the level (+1/0), 1.49 eV above the valence-band top and 0.20 eV below the conduction-band bottom. That isn't among the levels above, since the state at a charge of 0 misses being stable by 0.25 eV where it comes nearest. In that state the electron traps itself. It is shared by two S that were already bonded, and hold 40% and 33% of its orbital. Their bond lengthens from 2.06 to 2.53 Å. The first S's 2 bonds to Bi, of 2.92 to 2.95 Å, shorten by 0.15 Å.", "With the Fermi level at the valence-band top, the formation energy is 1.86 eV at a charge of 0. By these runs that charge is never stable."]}, "run_times": {"this_property": ["Our DFT code, r²SCAN single point, 2 runs (12 atoms): 6 s (40 k-points) and 11 s (135 k-points) on 4 vCPUs.", "Our DFT code, r²SCAN single point with band energies, 3 runs (12 atoms, 40 k-points): from 6 s (bands at 63 k-points) to 8 s (bands at 87 k-points) on 16 vCPUs (AMD EPYC), summing to 21 s.", "Our DFT code, r²SCAN single point with band energies, 2 runs (12 atoms): 9 s (81 k-points, bands at 4 k-points) and 11 s (40 k-points, bands at 26 k-points) on 4 vCPUs (AMD EPYC).", "Our DFT code, HSE06 single point with band energies (12 atoms, 81 k-points, bands at 8 k-points): 4.2 min on 16 vCPUs (AMD EPYC).", "Our DFT code, r²SCAN DFPT Γ-point phonons, permittivity and Born charges with their ground state (12 atoms, 60 k-points, further k-points of its own for the field's response): 75 s on 16 vCPUs (AMD EPYC).", "Our DFT code, r²SCAN DFPT Γ-point phonons with their ground state (12 atoms, 240 k-points): 70 s on 16 vCPUs (AMD EPYC).", "pydefect, finite-size charge corrections, 16 runs: 2 to 3 s each on 4 vCPUs, summing to 38 s.", "Its runs, timed or not, include those on the perfect crystal, and any on an element, but not those behind its hull of competing phases."]}}